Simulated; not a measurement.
{"formula": "Ni3Al", "space_group": "Pm-3m", "property": "relaxed structure and ground state", "method": {"name": "PBEsol", "program": "dft", "in_general": "The crystal is relaxed with density functional theory in a plane-wave PAW code, using PBEsol, a GGA functional, with spin. DFT starts from a learned potential's guess (PET-MAD or PET-OMat) where that lies near the starting structure, and from the starting structure too where the guess goes far. A few collinear magnetic orders are tried wherever a moment survives, and the relaxation keeps the starting symmetry unless such an order lowers it. All this is at 0 K, for perfectly ordered crystals, without zero-point energy, spin–orbit coupling, a Hubbard U or long-range dispersion forces."}, "caution": "Some of these results are doubtful; see the notes after them.", "values": {"volume_Å3_per_atom": 10.9, "density_g_per_cm3": 7.74, "formation_energy_eV_per_atom": -0.444, "band_gap_eV": 0.0, "magnetic_order": "ferromagnetic", "net_spin_moment_μB_per_formula_unit": 0.7, "largest_atomic_spin_moment_μB": 0.26}, "structure": {"cell": {"a": 3.519}, "sites": [["Ni", "3c", 0, 0.5, 0.5], ["Al", "1a", 0, 0, 0]], "relaxed_in": "PBEsol", "starting_structure": "a calculated one from the Materials Project", "before_relaxation": {"space_group": "Pm-3m", "cell": {"a": 3.523}, "sites": [["Ni", "3c", 0, 0.5, 0.5], ["Al", "1a", 0, 0, 0]]}}, "notes_on_the_results": {"notes": ["Relaxed Ni₃Al: space group Pm-3m, 4 atoms in the primitive cell, 10.90 Å³ per atom, 7.74 g/cm³", "Neighbours: Ni has 8 Ni at 2.49 Å and 4 Al at 2.49 Å [cuboctahedron]. Al has 12 Ni at 2.49 Å [cuboctahedron]. The shortest Al–Al distance is 3.52 Å.", "Formation energy: −0.444 eV per atom, from ferromagnetic fcc Ni (space group Fm-3m) and fcc Al (space group Fm-3m).", "Magnetism: ferromagnetic, with a net moment of 0.70 μB per formula unit (μ₀M = 0.187 T). The moments within atomic spheres, whose radii are about 0.4 of each atom's shortest bond and so grow with it, are Ni 0.26 μB. DFT often gives a metal weak moments that the real one lacks, so these may not be real.", "This is the lowest state found from seven collinear starts. On the structure relaxed from parallel spins, rougher runs with fewer k-points give the states these energies in meV per Ni: parallel, 0; no moments, +5.2. With each relaxed and with the full k-points, the best other state lies 4.7 meV per Ni higher.", "Band gap (PBEsol): none, so it is a metal. The density of states at the Fermi level, averaged over about 0.1 eV, is 0.86 per eV per atom. Its spin polarisation is 53%, in favour of the minority spin."]}, "run_times": {"this_calculation": ["PBEsol single point, 9 runs: from 2 s (4 atoms, 686 k-points, light settings) to 21 s (8 atoms, 432 k-points, spin-polarised, light settings) on 4 vCPUs, summing to 81 s.", "PBEsol relaxation, 3 runs (4 atoms): from 19 s (5,324 k-points, 4 steps) to 21 s (5,324 k-points, spin-polarised, 4 steps) on 4 vCPUs, summing to 61 s.", "PBEsol single point with band energies (4 atoms, 5,324 k-points, bands at 176 k-points, spin-polarised): 13 s on 4 vCPUs (AMD EPYC).", "Together these used 10 vCPU-minutes."]}}